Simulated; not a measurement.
{"formula": "Ra2NpS4", "space_group": "Pbam", "property": "magnetic ground state among collinear orders", "method": {"name": "r²SCAN+rVV10", "program": "dft", "known_error": "On compounds of Ce, Yb and the actinides in our tests, it told rightly whether a magnet has a net moment or is an antiferromagnet in 29 of 41, and gave moments to 30 of 43 that have no magnetic order."}, "notes": ["The moments are spins alone, and a site's is that within a sphere whose radius is about 0.4 of its atom's shortest bond.", "A label such as S1 counts that element's sites, in the structure's order.", "The values with spin–orbit coupling rest on a further run, with no atom moved and the spins started along c. All the others leave it out. A small change in an actinide's spin doesn't show that the coupling matters little.", "Nearly all the compounds of Ra from which the hull is built are copies of like elements' compounds, so a missing competing phase is likelier than usual.", "A partly filled 5f shell has several states in r²SCAN, and a calculation can end in one that is up to 0.1 eV per atom above the lowest, with another gap and another ranking of the magnetic orders.", "The moments on neptunium are the spins alone, without the orbital moment, which opposes the spin and is usually as large or larger. The real moments on neptunium, and their order, may be quite different, or they may vanish.", "r²SCAN puts the filled 5f levels of neptunium too high and the empty ones too low, so the real gap may be much wider than r²SCAN's."], "caution": "Some of these results are doubtful; see the notes after them.", "values": {"magnetic_order": "ferromagnetic", "kind_of_order_is_decided_in_this_method": false, "net_moment_μB_per_formula_unit": 3.0, "magnetisation_T": 0.16, "site_moments_μB": {"Np": 2.93, "S1": -0.05, "S2": -0.04}, "with_spin_orbit": {"sizes_of_spin_moments_μB": {"Np": 2.78}, "net_spin_moment_μB_per_formula_unit": 2.87}, "without_it_on_the_same_k_points": {"sizes_of_spin_moments_μB": {"Np": 2.93}, "net_spin_moment_μB_per_formula_unit": 3.0}, "list_of_orders": [{"order": "parallel spins", "energy_meV_per_magnetic_atom": 0}, {"order": "spins opposed in none of the Np–Np pairs at 4.33 Å and half at 7.44 Å", "energy_meV_per_magnetic_atom": 0.2}, {"order": "spins opposed in none of the Np–Np pairs at 4.33 Å and all at 7.44 Å", "energy_meV_per_magnetic_atom": 0.5}, {"order": "spins opposed in half of the Np–Np pairs at 4.33 Å and none at 7.44 Å", "energy_meV_per_magnetic_atom": 6.2}, {"order": "spins opposed in all of the Np–Np pairs at 4.33 Å and none at 7.44 Å", "energy_meV_per_magnetic_atom": 12.3}]}, "structure": {"cell": {"a": 7.937, "b": 12.588, "c": 4.334}, "sites": [["Ra", "4g", 0.0745, 0.3216, 0], ["Np", "2b", 0, 0, 0.5], ["S", "4g", 0.2089, 0.0503, 0], ["S", "4h", 0.135, 0.8084, 0.5]], "relaxed_in": "r²SCAN+rVV10", "starting_structure": "a guess, made by putting other elements into a known structure and scaling its cell"}, "ground_state": {"method": "r²SCAN+rVV10", "program": "dft", "energy_above_hull_meV_per_atom": 48}, "notes_on_the_results": {"notes": ["By their coarse meshes of k-points, the list's energies can be several meV off.", "The magnetic order is undecided, since the lowest states are too close to rank with confidence. One of them has opposed spins and no net moment, and the values are for another.", "This is the lowest state found from eight collinear starts. The list's distances and energies, per Np, are from rougher runs with fewer k-points, on the structure relaxed from parallel spins. With the full k-points, and relaxed only where that promised a gain, the best other state of short period (spins opposed in none of the pairs at 4.33 Å and all at 7.44 Å) lies 0.4 meV per Np higher. An order that turns over less often, as with two layers up and two down, or unevenly, as with one spin in four, lies closer to parallel spins, at +0.2 meV per Np with the full k-points, but isn't counted as the best other state. The gap depends on the order: in r²SCAN+rVV10 and on the same k-points, another state, with opposed spins and no net moment, has a gap that is 0.10 eV wider. The list leaves out further states, from +12.6 up."]}}